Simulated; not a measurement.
{"formula": "Cr(BF4)Cl", "space_group": "C2/m", "property": "relaxed structure and formation energy", "method": {"name": "r²SCAN+U+rVV10 (U = 1 eV on Cr)", "program": "dft", "known_error": "On oxides and halides with a U in our tests, it missed measured formation enthalpies by 0.03 eV per atom and volumes by 2% on average; but in 131 F-rich crystals, r²SCAN+rVV10, mostly without a U, made every volume smaller than the measured one, by 6% on average. Its competing phases and elements may have used any of our builds. Put on one zero, their energies agreed within 0.13 meV per atom in nine of ten, but about one magnetic run in fifty ended in another state."}, "notes": ["DFT took every step of the relaxation. No distortion of lower symmetry was looked for, except any that an order of spins or orbitals brings, so the crystal may be unstable against one.", "The hull is built from a list of measured and predicted phases of these elements, in the same method. Most of those were relaxed by a learned potential and then loosely by DFT, which in a few left the potential's cell as it was.", "The energies of the metals with a U, and of O₂, F₂ and Cl₂, each have a shift that is fitted to measured formation enthalpies.", "In our tests on fluorides of Cr and Co, the method favoured the metal's higher valence by about 0.2 eV per metal atom, which bears on the energy above the hull.", "A label such as F1 counts that element's sites, in the structure's order.", "Our list of phases has no other structure of this formula, so none was compared.", "In our tests on five chlorides and bromides, the gap in r²SCAN with a U was up to 1.5 eV too narrow. We have tested no fluoride, whose gap may be several eV too narrow.", "r²SCAN+U+rVV10 can choose the wrong magnetic order, or give one to a crystal that really has none."], "caution": "Some of these results are doubtful; see the notes after them.", "structure": {"cell": {"a": 9.12, "b": 7.062, "c": 7.453, "beta": 120.41}, "sites": [["Cr", "4i", 0.2048, 0, 0.1784], ["B", "4i", 0.3883, 0, 0.7027], ["Cl", "4i", 0.0512, 0, 0.8156], ["F", "4i", 0.3521, 0, 0.492], ["F", "4i", 0.4288, 0, 0.1721], ["F", "8j", 0.1755, 0.3388, 0.26]], "relaxed_in": "r²SCAN+U+rVV10 (U = 1 eV on Cr)", "before_relaxation": {"source": "a calculated one from the Alexandria database", "space_group": "C2/m", "cell": {"a": 9.291, "b": 7.223, "c": 7.913, "beta": 120.08}, "sites": [["Cr", "4i", 0.203, 0, 0.1882], ["B", "4i", 0.386, 0, 0.6944], ["Cl", "4i", 0.0662, 0, 0.8421], ["F", "4i", 0.3411, 0, 0.4907], ["F", "4i", 0.433, 0, 0.196], ["F", "8j", 0.1735, 0.3404, 0.2643]]}}, "values": {"formation_energy_eV_per_atom": -2.581, "energy_above_hull_meV_per_atom": 29, "band_gap_eV": 2.46, "gap_is_direct": false, "least_direct_gap_eV": 2.47, "density_g_per_cm3": 2.8, "volume_Å3_per_atom": 14.78, "magnetic_order": "antiferromagnetic", "kind_of_order_is_decided_in_this_method": true, "net_moment_μB_per_formula_unit": 0.0, "dimensions_of_bonding": 1, "is_polar": false, "nearest_neighbours_Å": {"B–F": 1.37, "Cr–F": 2.02, "Cr–Cl": 2.33}, "neighbours": {"Cr": "4 F (1 at 2.02, 1 at 2.07 and 2 at 2.52 Å, the nearest two 87° apart) and 2 Cl at 2.33 and 2.36 Å", "B": "4 F (2 at 1.37, 1 at 1.43 and 1 at 1.44 Å)", "Cl": "2 Cr at 2.33 and 2.36 Å (90° apart)", "F1": "1 B at 1.43 Å and 1 Cr at 2.02 Å (B–F–Cr 156°)", "F2": "1 B at 1.44 Å and 1 Cr at 2.07 Å (B–F–Cr 145°)", "F3": "1 B at 1.37 Å and 1 Cr at 2.52 Å (B–F–Cr 161°)"}, "shortest_distances_of_other_pairs_Å": {"Cr–Cr": 3.31}, "lowest_mixture_of_other_formulas": [{"formula": "Cr(BF4)2", "space_group": "C2/m", "share_of_atoms": 0.786, "formation_energy_eV_per_atom": -2.954, "structure_is_from": "our own calculations"}, {"formula": "CrCl2", "space_group": "Pnnm", "share_of_atoms": 0.214, "formation_energy_eV_per_atom": -1.346, "structure_is_from": "the Materials Project"}], "energy_above_that_mixture_meV_per_atom": 29, "lower_form_from_a_second_start": {"space_group": "C2/m", "cell": {"a": 7.435, "b": 6.898, "c": 9.179, "beta": 122.14}, "sites": [["Cr", "4i", 0.1729, 0, 0.2123], ["B", "4i", 0.2957, 0, 0.6135], ["Cl", "4i", 0.1972, 0, 0.9678], ["F", "4i", 0.153, 0, 0.4312], ["F", "4i", 0.4956, 0, 0.3586], ["F", "8j", 0.2334, 0.3342, 0.3183]]}}, "notes_on_the_results": {"notes": ["Through its 2 Cl and 4 F, Cr shares an edge with 1 Cr, and corners with 4 B. Through its 4 F, B shares corners with 4 Cr.", "The strongest bonds, judged by their lengths, form chains, and the shortest contact between those is Cr–F at 2.52 Å.", "Started from a learned potential's guess instead, DFT relaxes the crystal into another form, with space group C2/m and 14.23 Å³ per atom, which is 18 meV per atom lower, and which the energy above the hull doesn't count. That form is antiferromagnetic, with moments of up to 3.17 μB within atomic spheres.", "Neighbours in that form: Cr has 4 F (1 at 2.03, 1 at 2.09 and 2 at 2.45 Å) and 2 Cl at 2.34 and 2.35 Å. B has 4 F (2 at 1.38 and 2 at 1.43 Å). Cl has 2 Cr at 2.34 and 2.35 Å (91° apart). F1 has 1 B at 1.43 Å and 1 Cr at 2.09 Å (B–F–Cr 138°). F2 has 1 B at 1.43 Å and 1 Cr at 2.03 Å (B–F–Cr 155°). F3 has 1 B at 1.38 Å and 1 Cr at 2.45 Å (B–F–Cr 157°). The shortest Cr–Cr distance is 3.34 Å.", "The other values and the later notes are of the crystal, and not of that form.", "The formation energy is relative to Cr's fitted energy, α-rhombohedral B, Cl₂'s fitted energy and F₂'s fitted energy.", "Occupations of the d shells' natural orbitals, out of 1 for each spin, with U = 1 eV on Cr: Cr, majority 0.99 × 2, 0.98, 0.97, 0.22 and minority 0.15, 0.05 × 2, 0.04, 0.03.", "The electrons with a U may settle in several states, and this is the lowest that a search found in this cell.", "The band gap is indirect, from the zone-boundary point k = (0.5, 0.5, 0) to the zone-boundary point k = (0, 0, 0.5). The least direct gap lies at a point near k = (0.01, 0.41, −0.5). Here k is in the reciprocal axes of the conventional cell."]}, "run_times": {"relaxation_and_ground_state": ["The learned potential PET-OMat, first guess at the structure, which DFT may not use (14 atoms): 9 s on 4 vCPUs (Intel Xeon).", "r²SCAN+U+rVV10 single point, 19 runs (14 atoms, spin-polarised): from 10 s (36 k-points, light settings) to 34 s (48 k-points) on 4 vCPUs (Intel Xeon), summing to 5.8 min.", "r²SCAN+U+rVV10 single point, 20 runs (28 atoms, spin-polarised, light settings): from 7 s (21 k-points) to 15 s (24 k-points) on 16 vCPUs (Intel Xeon), summing to 3.6 min.", "r²SCAN+U+rVV10 search for the lowest filling of the orbitals, 4 runs (14 atoms, spin-polarised, light settings): from 24 s to 27 s (both of those: 12 k-points) on 4 vCPUs (Intel Xeon), summing to 1.7 min.", "r²SCAN+U+rVV10 relaxation, 10 runs (14 atoms, spin-polarised): from 10 s (48 k-points, 2 steps) to 48 s (192 k-points, 2 steps) on 16 vCPUs (Intel Xeon), summing to 4.0 min.", "r²SCAN+U+rVV10 single point with band energies, 3 runs (14 atoms, 192 k-points, spin-polarised): from 45 s (bands at 107 k-points) to 47 s (bands at 73 k-points) on 16 vCPUs (Intel Xeon), summing to 2.3 min.", "Together these used 3.1 vCPU-hours."]}}